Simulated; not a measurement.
{"formula": "V5AlC2", "space_group": "Immm", "property": "relaxed structure and formation energy", "method": {"name": "r²SCAN", "program": "dft", "known_error": "On alloys and other crystals with few anions or none in our tests, it missed measured formation enthalpies by 0.05 eV per atom and volumes by 1.5% on average. Its competing phases and elements may have used any of our builds. Put on one zero, their energies agreed within 0.13 meV per atom in nine of ten, but about one magnetic run in fifty ended in another state."}, "notes": ["A learned potential took the relaxation's first steps, and DFT finished it. No distortion of lower symmetry was looked for, except any that an order of spins or orbitals brings, so the crystal may be unstable against one.", "The hull is built from a list of measured and predicted phases of these elements, in the same method. Most of those were relaxed by a learned potential and then loosely by DFT, which in a few left the potential's cell as it was.", "In our tests the cohesive energies of 22 transition metals missed by 0.4 eV per atom on average, and a compound carries its elements' errors in proportion.", "The states at the Fermi level are averaged over about 0.1 eV.", "A label such as V1 counts that element's sites, in the structure's order.", "The formation energy is relative to bcc V, fcc Al and graphite.", "Our list of phases has no other structure of this formula, so none was compared."], "values": {"formation_energy_eV_per_atom": -0.439, "energy_above_hull_meV_per_atom": 90, "cohesive_energy_eV_per_atom": 5.71, "band_gap_eV": 0.0, "states_at_fermi_level_per_eV_per_atom": 0.47, "unenhanced_sommerfeld_coefficient_mJ_per_K2_per_mol_of_atoms": 1.1, "density_g_per_cm3": 5.55, "volume_Å3_per_atom": 11.43, "magnetic_order": "none", "dimensions_of_bonding": 3, "is_polar": false, "nearest_neighbours_Å": {"V–C": 2.08, "V–Al": 2.67}, "neighbours": {"V1": "2 C at 2.18 Å (180° apart), 10 V (8 at 2.64 and 2 at 3.06 Å) and 2 Al at 2.71 Å", "V2": "3 C (2 at 2.08 and 1 at 2.15 Å), 8 V at 2.62 to 3.06 Å and 2 Al at 2.67 Å", "Al": "10 V (8 at 2.67 and 2 at 2.71 Å) and 2 Al at 3.06 Å", "C": "7 V (4 at 2.08, 2 at 2.15 and 1 at 2.18 Å)"}, "lowest_mixture_of_other_formulas": [{"formula": "V2C", "space_group": "Pnma", "share_of_atoms": 0.5, "formation_energy_eV_per_atom": -0.572, "structure_is_by_analogy": true}, {"formula": "V2AlC", "space_group": "P6_3/mmc", "share_of_atoms": 0.333, "formation_energy_eV_per_atom": -0.59, "structure_is_from": "the Materials Project"}, {"formula": "V3Al", "space_group": "Fm-3m", "share_of_atoms": 0.167, "formation_energy_eV_per_atom": -0.278, "structure_is_from": "our own calculations"}], "energy_above_that_mixture_meV_per_atom": 90}, "structure": {"cell": {"a": 3.055, "b": 5.414, "c": 11.054}, "sites": [["V", "2a", 0, 0, 0], ["V", "8l", 0, 0.2547, 0.3463], ["Al", "2d", 0.5, 0, 0.5], ["C", "4i", 0, 0, 0.1971]], "relaxed_in": "r²SCAN", "before_relaxation": {"source": "a calculated one from the Alexandria database", "space_group": "Immm", "cell": {"a": 3.065, "b": 5.465, "c": 11.104}, "sites": [["V", "2a", 0, 0, 0], ["V", "8l", 0, 0.255, 0.3456], ["Al", "2d", 0.5, 0, 0.5], ["C", "4i", 0, 0, 0.1961]]}}, "notes_on_the_results": {"notes": ["Through its 2 C, V1 shares corners with 12 V (V–C–V 77 to 140°). Through its 3 C, V2 shares edges with 3 V, and corners with 12 V (V–C–V 77 to 153°). That count leaves out Al.", "The V₂C in the mixture lies 9 meV per atom below a measured form, which is in space group Pbcn (COD 1533881).", "No lower state came from starting with parallel or opposed spins."]}, "run_times": {"relaxation_and_ground_state": ["The learned potential PET-OMat, first guess at the structure, which DFT may not use (8 atoms): 11 s on 4 vCPUs (AMD EPYC).", "r²SCAN single point, 11 runs (8 atoms): from 7 s (432 k-points, light settings) to 23 s (432 k-points, spin-polarised, light settings) on 4 vCPUs (AMD EPYC), summing to 2.6 min.", "r²SCAN single point, 5 runs (spin-polarised, light settings): from 7 s to 15 s (both of those: 16 atoms, 216 k-points) on 16 vCPUs (AMD EPYC), summing to 50 s.", "r²SCAN relaxation (8 atoms, 432 k-points, 6 steps): 9 s on 16 vCPUs (AMD EPYC).", "r²SCAN single point with band energies (8 atoms, 540 k-points, bands at 371 k-points): 10 s on 16 vCPUs (AMD EPYC).", "Together these used 30 vCPU-minutes."]}}